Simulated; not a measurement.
{"formula": "LiBaTmCl6", "space_group": "P-31c", "property": "effective masses", "method": {"name": "r²SCAN+rVV10 without spin–orbit coupling or phonons, as the bare bands' conductivity masses, averaged over each edge's carriers at 300 K", "program": "Our DFT code and BoltzTraP2 26.3.1"}, "notes": ["A carrier's mass is the harmonic mean over directions.", "The distance to the next band is the least at one k-point, among the states within 0.1 eV of the edge.", "Real 4f levels, which are left out, can lie within the gap, and then take the place of a band edge.", "Coordinates of k are in the reciprocal axes of the conventional cell.", "The remaining notes are on the crystal's structure and ground state.", "Tm is calculated as trivalent, with its 4f electrons held in the core, so their moment and levels are left out. Its PAW file is pslibrary's, regenerated with an added f projector that was set by agreement with VASP.", "Tm's empty 4f level may really lie below the conduction band, and narrow the gap.", "The gap in r²SCAN+rVV10 is usually too narrow, unless a real 4f level lies inside it."], "caution": "Some of these results are doubtful; see the notes after them.", "structure": {"cell": {"a": 6.663, "c": 13.189}, "sites": [["Li", "2c", "1/3", "2/3", 0.25], ["Ba", "2b", 0, 0, 0], ["Tm", "2d", "2/3", "1/3", 0.25], ["Cl", "12i", -0.0034, 0.3685, 0.6378]], "relaxed_in": "r²SCAN+rVV10", "starting_structure": "a calculated one from the Alexandria database"}, "values": {"electron_mass_mₑ": 2.8, "electron_masses_by_direction_mₑ": {"in the ab plane": 2.5, "along c": 3.5}, "electron_density_of_states_mass_mₑ": 7.4, "effective_density_of_conduction_states_at_300_K_per_cm3": 5e+20, "conduction_bottom_at": "M", "distance_to_the_next_conduction_band_eV": 0.0, "hole_mass_mₑ": 8.2, "hole_masses_by_direction_mₑ": {"in the ab plane": 11, "along c": 5.5}, "hole_density_of_states_mass_mₑ": 17, "effective_density_of_valence_states_at_300_K_per_cm3": 1.8e+21, "valence_top_at": "near k = (0.22, 0.16, 0.06)", "distance_to_the_next_valence_band_eV": 0.0}, "ground_state": {"method": "r²SCAN+rVV10", "program": "our DFT code", "energy_above_hull_meV_per_atom": 36, "magnetic_order_without_4f_moments": "none"}, "notes_on_the_results": {"on_the_method": {"known_error": "We have no test on bands as narrow as its holes', whose masses depend strongly on the functional, and whose real carriers often hop as small polarons."}}, "run_times": {"this_property": ["Our DFT code, r²SCAN+rVV10 single point with band energies, 5 runs (18 atoms, 32 k-points): from 6 s (bands at 24 k-points) to 21 s (bands at 320 k-points) on 16 vCPUs (AMD EPYC), summing to 67 s.", "Our DFT code, r²SCAN+rVV10 single point with band energies (18 atoms, 32 k-points, bands at 1 k-point): 12 s on 4 vCPUs (AMD EPYC).", "BoltzTraP2, band interpolation and Boltzmann transport (18 atoms, 20 bands, 324 irreducible k-points): 7 s on 4 vCPUs (AMD EPYC).", "Together these used 19 vCPU-minutes."]}}